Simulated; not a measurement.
{"formula": "NaBS2O8", "space_group": "P2/c", "property": "electronic permittivity and Born charges", "method": {"name": "HSE06 perturbation theory, with the ions held, on the structure from r²SCAN", "program": "dft", "known_error": "In our tests of HSE06 on 19 crystals without moments, the electronic permittivity was typically 2% from the measured one, and at worst 35% too low."}, "notes": ["The indices and the reflectance, at normal incidence, hold well below the gap and above the vibrations, and the polarisability is by Clausius and Mossotti's relation. A single permittivity is a mean over directions, and the single index and the reflectance follow from the mean electronic permittivity. The principal indices are listed lowest first, and the birefringence is their spread.", "Tensors have x along a and y in the plane of a and b, and a Born tensor is that of the atom at its site's listed position, with a row for each direction of the field. An element's sites are numbered in the structure's order.", "The structure's stability wasn't tested in HSE06.", "The remaining notes are on the crystal's structure and ground state.", "The gap in r²SCAN is typically 20 to 30% too narrow, by our tests."], "structure": {"cell": {"a": 5.513, "b": 7.535, "c": 7.77, "beta": 108.78}, "sites": [["Na", "2e", 0, 0.066, 0.25], ["B", "2f", 0.5, 0.5457, 0.25], ["S", "4g", 0.3685, 0.2746, 0.0051], ["O", "4g", 0.1628, 0.1535, 0.9927], ["O", "4g", 0.3224, 0.4422, 0.1038], ["O", "4g", 0.3257, 0.3406, 0.8111], ["O", "4g", 0.3747, 0.2121, 0.4131]], "relaxed_in": "r²SCAN", "starting_structure": "a calculated one from the Materials Project"}, "values": {"electronic_permittivity": 2.18, "refractive_index": 1.48, "principal_refractive_indices": [1.444, 1.476, 1.508], "birefringence": 0.064, "reflectance_below_the_gap": 0.037, "electronic_polarisability_Å3_per_formula_unit": 10.3, "electronic_permittivity_tensor": [[2.1, 0, -0.06], [0, 2.18, 0], [-0.06, 0, 2.26]], "born_charges_e": [{"site": "Na", "mean": 1.24, "tensor": [[1.28, 0, 0.08], [0, 1.28, 0], [0.08, 0, 1.15]]}, {"site": "B", "mean": 2.54, "tensor": [[2.04, 0, -0.46], [0, 2.53, 0], [-0.67, 0, 3.07]]}, {"site": "S", "mean": 3.43, "tensor": [[3.0, 0.36, -0.26], [0.13, 3.46, -0.24], [-0.14, 0.25, 3.84]]}, {"site": "O1", "mean": -1.2, "tensor": [[-1.36, -0.51, -0.04], [-0.57, -1.29, -0.07], [-0.03, -0.07, -0.94]]}, {"site": "O2", "mean": -1.46, "tensor": [[-0.8, 0.07, 0.11], [0, -1.81, -0.75], [0.03, -1.02, -1.79]]}, {"site": "O3", "mean": -1.52, "tensor": [[-1.2, -0.55, 0.61], [-0.52, -1.24, 0.57], [0.73, 0.72, -2.11]]}, {"site": "O4", "mean": -1.15, "tensor": [[-1.31, -0.2, -0.23], [-0.36, -1.02, -0.22], [-0.3, -0.1, -1.11]]}]}, "ground_state": {"method": "r²SCAN", "program": "dft", "energy_above_hull_meV_per_atom": 0, "magnetic_order": "none"}, "run_times": {"this_property": ["HSE06 single point (24 atoms, 12 k-points): 23 s on 16 vCPUs (AMD EPYC).", "HSE06 DFPT permittivity and Born charges with their ground state (24 atoms, 12 k-points, further k-points of its own for the field's response): 65 s on 16 vCPUs (AMD EPYC).", "Together these used 23 vCPU-minutes."]}}